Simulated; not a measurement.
{"formula": "Ba4TiSb4", "space_group": "P4_2/nmc", "property": "point defect", "of": {"defect": "Ta on Ti's site"}, "method": {"name": "HSE06 supercell at one k-point, with the atoms held where r²SCAN+rVV10 left them after a search in PBEsol, and corrected for its size", "program": "VASP 6.6.1, with our DFT code for the band gap and the permittivities, and pydefect 0.10.1 for the correction"}, "notes": ["Charges from +1 to −1 were calculated, in a supercell of 54 atoms whose images lie 10.0 Å apart. There, at one mean-value k-point, away from Γ, VASP relaxed nine defect structures with PBEsol, and then, with r²SCAN+rVV10, the best at each charge that the defect held. A relaxation stops, often at its first step in the second functional, once it is predicted to gain under 4 meV more in the first or 8 meV in the second, and that gain is counted. One that runs out of steps may have up to 50 meV left. The size correction (after Kumagai and Oba) uses a static permittivity of 16.5 to 17.0 by axis.", "Only the nearest neighbours are listed, so longer bonds may be left out.", "A shallow level's depth isn't the hybrid's own, since the model takes its mass and permittivity from the study in r²SCAN.", "The remaining notes are on the crystal's structure and ground state.", "Without spin–orbit coupling, a narrow gap in r²SCAN+rVV10 of a compound of Sb, Te, Hg or Tl can be too wide as well as too narrow.", "With spin–orbit coupling a gap in r²SCAN+rVV10 is usually too narrow, so it needn't be nearer the real one than the gap without."], "caution": "Some of these results are doubtful; see the notes after them.", "values": {"host_band_gap_eV": 1.09, "stable_charges": [1, 0], "further_charges_may_be_stable": true, "transition_levels": [{"charges": "+1/0", "above_valence_band_eV": 1.06, "below_conduction_band_eV": 0.03, "kind": "shallow donor"}]}, "structure": {"origin_choice": 2, "cell": {"a": 9.975, "c": 7.267}, "sites": [["Ba", "8g", 0.25, 0.0228, 0.5653], ["Ti", "2a", 0.75, 0.25, 0.75], ["Sb", "8g", 0.25, 0.5249, 0.0484]], "relaxed_in": "r²SCAN+rVV10", "starting_structure": "a calculated one from the Alexandria database"}, "ground_state": {"method": "r²SCAN+rVV10", "program": "our DFT code", "energy_above_hull_meV_per_atom": 17, "magnetic_order": "none"}, "notes_on_the_results": {"notes": ["VASP then ran HSE06 on four of the defect's structures and on the perfect cell, with the atoms held. Those are the states that were stable in r²SCAN or might become so, with any other spin that lay lowest in PBEsol but that neither of the two could hold, and the hybrid hasn't tested any other charge. The valence-band top is the perfect cell's highest level, moved by r²SCAN's step from its k-point to the true top, and the gap of 1.1 eV is HSE06's by our DFT code. These values leave out spin–orbit coupling, which narrows the ground state's gap by 0.15 eV.", "As the Fermi level rises through the gap, the defect's charge goes from +1 to 0. (+1/0) is shallow: no deeper state of its electron was found, and a hydrogen-like model with a calculated band mass of 0.62 free-electron masses binds it by roughly 0.03 eV. No negative state was found to be stable in the gap (but no starting structure put a second electron into the first one's distortion).", "Counting from the valence-band top, the study from r²SCAN+rVV10's energies, in the same gap, has (+1/0) at 1.02 eV. That study's energy at a charge of 0 isn't plain r²SCAN's, whose self-interaction tends to spread a carrier. The trapped electron's energy is taken from its orbital, as calculated in the same structure without that carrier. Not all of that study's levels are settled.", "At a charge of +1, it has 4 Sb at 2.67 Å, where Ti had 4 Sb at 2.68 Å.", "Where Ta has a partly filled d or f shell, its levels are less sure, since its structures and spins come from semilocal functionals, and a hybrid too can misplace such a shell. At a charge of −1 the extra electrons spread widely from each of the search's usual starting structures that settled in PBEsol, whose conduction band lies too low. So three distorted starting structures were relaxed again at a k-point where that band lies 0.11 eV higher. None gave a settled structure with those electrons localised in the gap. A DX centre isn't ruled out.", "The remaining notes are on the crystal's structure and ground state.", "Another structure of this formula, one built by analogy with a form of Ba₄TiAs₄, in space group P-43n, lies 17 meV per atom below the crystal."], "on_the_method": {"known_error": "Twenty donors' levels were 0.13 eV from measured ones on average, but the eight deeper than 0.1 eV were 0.3 off and the worst 1.2."}}, "run_times": {"this_property": ["Our DFT code, r²SCAN single point, 2 runs (18 atoms): 16 s (16 k-points) and 27 s (54 k-points) on 4 vCPUs (AMD EPYC).", "Our DFT code, r²SCAN single point with band energies, 3 runs (18 atoms, 54 k-points): from 12 s (bands at 9 k-points) to 19 s (bands at 38 k-points) on 16 vCPUs (AMD EPYC), summing to 43 s.", "Our DFT code, HSE06 single point with band energies (18 atoms, 36 k-points, bands at 5 k-points): 5.9 min on 32 vCPUs (Intel Xeon).", "Our DFT code, r²SCAN single point with band energies (18 atoms, 36 k-points, bands at 4 k-points): 32 s on 4 vCPUs (Intel Xeon).", "Our DFT code, r²SCAN DFPT Γ-point phonons, permittivity and Born charges with their ground state (18 atoms, 54 k-points, further k-points of its own for the field's response): 1.8 min on 16 vCPUs (AMD EPYC).", "pydefect, finite-size charge corrections, 14 runs: 2 to 4 s each on 4 vCPUs, summing to 34 s.", "Its runs, timed or not, include those on the perfect crystal, and the semilocal search for the defect's structures."]}}